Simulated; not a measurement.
{"formula": "Sr2AcNbO6", "space_group": "P2_1/c", "property": "Bader charges", "method": {"name": "r²SCAN, with Bader's analysis of the density", "program": "our DFT code", "known_error": "In our tests on over 100 crystals, our DFT code's and VASP's mean charges of an element differed by 0.01 e in the median, and by about 0.3 e at most, in perchlorates, where our DFT code's match a calculation with all the electrons."}, "notes": ["A Bader charge is not an oxidation state: in a salt it's usually smaller, and in an alloy it also counts how the atoms share the space.", "Our own script averages the atoms' charges, and gives any maximum of the density on a bond between two like atoms of a non-metal or metalloid to those atoms.", "The values leave out spin–orbit coupling.", "The remaining notes are on the crystal's structure and ground state.", "In a wide-gap oxide of Ti, V, Nb, Ta, Mo or W, the gap in r²SCAN is typically 0 to 15% below the measured edge of absorption, by our tests."], "structure": {"cell": {"a": 5.918, "b": 6.173, "c": 10.35, "beta": 124.59}, "sites": [["Sr", "4e", 0.2589, 0.049, 0.7444], ["Ac", "2a", 0, 0, 0], ["Nb", "2d", 0.5, 0, 0.5], ["O", "4e", 0.1705, 0.0539, 0.28], ["O", "4e", 0.2735, 0.6747, 0.0488], ["O", "4e", 0.4009, 0.2312, 0.0698]], "relaxed_in": "r²SCAN", "starting_structure": "a calculated one from the Alexandria database"}, "values": {"mean_charges_e": {"Sr": 1.61, "Ac": 2.23, "Nb": 2.87, "O": -1.39}, "mean_basin_volumes_Å3": {"Sr": 17.0, "Ac": 21.3, "Nb": 9.0, "O": 15.2}}, "ground_state": {"method": "r²SCAN", "program": "our DFT code", "energy_above_hull_meV_per_atom": 41, "magnetic_order": "none"}, "run_times": {"this_property": ["Our DFT code, r²SCAN single point with Bader charges (20 atoms, 126 k-points): 25 s on 16 vCPUs (Intel Xeon)."]}}